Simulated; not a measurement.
{"formula": "Cd2ZnTe3", "space_group": "Cc", "property": "self-trapping of a carrier as a small polaron", "of": {"carrier": "hole"}, "method": {"name": "r²SCAN+rVV10 supercell at one k-point, searched from several distortions in PBEsol, with the carrier's self-interaction avoided by taking its energy from an orbital of the distorted, neutral cell and its forces from a run with a twentieth of it", "program": "VASP 6.6.1, with our DFT code for the permittivities", "known_error": "In 34 cases in oxides and halides, of which only three were free holes, it agreed with measurement on whether a carrier traps itself."}, "notes": ["A starting distortion around a single atom was calculated for Te, and for no other element.", "Only a few of the crystal's bonds and sites were distorted, so a trap elsewhere isn't ruled out.", "The values leave out spin–orbit coupling.", "The remaining notes are on the crystal's structure and ground state.", "The gap in r²SCAN+rVV10 is typically 20 to 30% too narrow, by our tests.", "With spin–orbit coupling a gap in r²SCAN+rVV10 is usually too narrow, so it needn't be nearer the real one than the gap without."], "values": {"trapping_energy_eV": 0.0}, "structure": {"cell": {"a": 7.791, "b": 13.542, "c": 7.771, "beta": 109.16}, "sites": [["Cd", "4a", 0, 0.0845, 0], ["Cd", "4a", 0.0022, 0.2542, 0.4994], ["Zn", "4a", 0.0006, 0.4203, 0.9987], ["Te", "4a", 0.1166, 0.4253, 0.3602], ["Te", "4a", 0.1208, 0.2601, 0.8823], ["Te", "4a", 0.1423, 0.0843, 0.3832]], "relaxed_in": "r²SCAN+rVV10", "starting_structure": "a calculated one from the Alexandria database"}, "ground_state": {"method": "r²SCAN+rVV10", "program": "our DFT code", "energy_above_hull_meV_per_atom": 4, "magnetic_order": "none"}, "notes_on_the_results": {"notes": ["The supercell has 48 atoms, and its images lie 11.9 Å apart. In that cell, at one mean-value k-point, away from Γ, VASP relaxed five starting distortions with PBEsol, in which none bound the hole, and then the likeliest of them with r²SCAN+rVV10. In r²SCAN+rVV10, at that k-point, the undistorted cell's highest filled orbital is 81% on Te, 12% on Cd and 6% on Zn, counting only what lies within spheres about the atoms.", "No self-trapped hole was found. From the likeliest starting structure it spread too far to count as localised in both functionals, even when the forces that it exerts on the atoms were artificially increased. So the trapping energy is given as 0. A large polaron, wider than the cell, isn't ruled out."]}, "run_times": {"this_property": ["Our DFT code, r²SCAN single point, 2 runs (12 atoms): 16 s (3×3×3 k-mesh) and 49 s (108 k-points) on 4 vCPUs (AMD EPYC).", "Our DFT code, r²SCAN single point with band energies (12 atoms, 3×3×3 k-mesh, bands at 80 k-points): 20 s on 16 vCPUs (AMD EPYC).", "Our DFT code, r²SCAN single point with band energies (12 atoms, 3×3×3 k-mesh, bands at 5 k-points): 19 s on 4 vCPUs (AMD EPYC).", "Our DFT code, r²SCAN DFPT Γ-point phonons, permittivity and Born charges with their ground state (12 atoms, 4×4×4 k-mesh, 6×6×6 k-mesh for the density and further k-points of its own for the field's response): 3.5 min on 16 vCPUs (AMD EPYC)."]}}